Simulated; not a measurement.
{"formula": "TbTmCu2O2Se2", "space_group": "P4mm", "property": "relaxed structure and formation energy", "method": {"name": "r²SCAN", "program": "our DFT code", "known_error": "On compounds of trivalent lanthanides with 4f in the core in our tests, it missed measured volumes by 1.5% and five formation enthalpies by 0.1 eV per atom on average. Its competing phases and elements may have used any of our builds. Put on one zero, their energies agreed within 0.13 meV per atom in nine of ten, but about one magnetic run in fifty ended in another state."}, "notes": ["A learned potential took the relaxation's first steps, and DFT finished it. No distortion of lower symmetry was looked for, except any that an order of spins or orbitals brings, so the crystal may be unstable against one.", "The hull is built from a list of measured and predicted phases of these elements, in the same method. Most of those were relaxed by a learned potential and then loosely by DFT, which in a few left the potential's cell as it was.", "A label such as Se1 counts that element's sites, in the structure's order.", "Our list of phases has no other structure of this formula, so none was compared.", "Tb and Tm are calculated as trivalent, with their 4f electrons held in the core, so those moments and levels are left out. Their PAW files are pslibrary's, regenerated with an added f projector that was set by agreement with VASP.", "r²SCAN puts Cu's and Ag's filled d levels too high, so such a compound's gap is typically 0.6 to 1.1 eV too narrow, and can close."], "structure": {"cell": {"a": 3.844, "c": 8.727}, "sites": [["Tb", "1a", 0, 0, 0], ["Tm", "1b", 0.5, 0.5, 0.2543], ["Cu", "2c", 0.5, 0, 0.6281], ["O", "2c", 0.5, 0, 0.1332], ["Se", "1a", 0, 0, 0.4459], ["Se", "1b", 0.5, 0.5, 0.8127]], "relaxed_in": "r²SCAN", "before_relaxation": {"source": "a calculated one from the Open Quantum Materials Database", "space_group": "P4mm", "cell": {"a": 3.847, "c": 8.727}, "sites": [["Tb", "1a", 0, 0, 0], ["Tm", "1b", 0.5, 0.5, 0.2575], ["Cu", "2c", 0.5, 0, 0.6302], ["O", "2c", 0.5, 0, 0.134], ["Se", "1a", 0, 0, 0.4465], ["Se", "1b", 0.5, 0.5, 0.8148]]}}, "values": {"formation_energy_eV_per_atom": -2.214, "energy_above_hull_meV_per_atom": 16, "band_gap_eV": 1.69, "gap_is_direct": true, "least_direct_gap_eV": 1.69, "density_g_per_cm3": 8.3, "volume_Å3_per_atom": 16.12, "magnetic_order_without_4f_moments": "none", "dimensions_of_bonding": 3, "is_polar": true, "nearest_neighbours_Å": {"Tm–O": 2.19, "Tb–O": 2.25, "Cu–Se": 2.49}, "neighbours": {"Tb": "4 O at 2.25 Å and 4 Se at 3.17 Å [TbO₄Se₄ square antiprism; 1 more Se at 3.89 Å]", "Tm": "4 O at 2.19 Å and 4 Se at 3.19 Å [1 more Se at 3.85 Å]", "Cu": "4 Se (2 at 2.49 and 2 at 2.51 Å) and 4 Cu at 2.72 Å [CuSe₄ tetrahedron, angles 100 to 114°]", "O": "2 Tm at 2.19 Å and 2 Tb at 2.25 Å", "Se1": "4 Cu at 2.49 Å and 4 Tm at 3.19 Å", "Se2": "4 Cu at 2.51 Å and 4 Tb at 3.17 Å"}, "shortest_distances_of_other_pairs_Å": {"Tb–Tm": 3.51, "Tb–Cu": 3.77, "Tm–Cu": 3.79, "Tb–Tb": 3.84, "Tm–Tm": 3.84}, "lowest_mixture_of_other_formulas": [{"formula": "Cu3Se2", "space_group": "P-42_1m", "share_of_atoms": 0.312, "formation_energy_eV_per_atom": -0.191, "structure_is_from": "the Materials Project"}, {"formula": "Tb2O2Se", "space_group": "P-3m1", "share_of_atoms": 0.312, "formation_energy_eV_per_atom": -3.445, "structure_is_from": "the Materials Project"}, {"formula": "Tm2O2Se", "space_group": "P6_3/mmc", "share_of_atoms": 0.312, "formation_energy_eV_per_atom": -3.5, "structure_is_by_analogy": true}, {"formula": "Cu", "share_of_atoms": 0.062}], "energy_above_that_mixture_meV_per_atom": 16}, "notes_on_the_results": {"notes": ["Through its 4 O and 4 Se, Tb shares faces with 4 Tb, edges with 4 Tm and 4 Cu, and corners with 4 Tb and 8 Cu. Through its 4 O and 4 Se, Tm shares faces with 4 Tm, edges with 4 Tb and 4 Cu, and corners with 4 Tm and 8 Cu. Through its 4 Se, Cu shares edges with 2 Tb, 2 Tm and 4 Cu, and corners with 4 Tb, 4 Tm and 4 Cu (Cu–Se–Cu 100 to 101°).", "The formation energy is relative to hcp Tb (taken without spin, though weak 5d moments would lower that metal by about 20 meV per atom in r²SCAN with 4f frozen), hcp Tm (taken without spin, though weak 5d moments would lower that metal by about 25 meV per atom in r²SCAN with 4f frozen), fcc Cu, O₂ molecules and trigonal Se.", "Holding 4f in the core leaves false steps in formation energy from one lanthanide to the next. In our tests against measurement, and relative to La₂O₃, the sesquioxides in plain r²SCAN are bound too weakly by 0.4 eV for each Pr, 0.25 for Nd and 0.1 for Sm, and too strongly by up to 0.1 for Tb to Er and 0.2 for Tm. Gd's and Lu's, with 4f in the valence, are 0.15 and 0.2 too weak on that scale. The steps are smaller in alloys. The energy above the hull mostly cancels these steps. A frozen 4f shell overstates the lanthanides' contraction. In our r²SCAN tests against measured cells, insulators' volumes were typically 2% too large with Pr or Nd and 1 to 2% too small with Dy to Tm, against 0.5% too large with Y, La or Lu. Tb's filled 4f level can really lie above the anions' bands, and narrow the gap greatly. Tb₂O₃'s measured optical gap is 3.8 eV (quoted by Gillen et al., arXiv:1208.0503), while in our test HSE06 gave 5.1 with Tb's 4f shell frozen. Tm's empty 4f level may really lie below the conduction band, and narrow the gap.", "No moments survive from a start with parallel spins.", "The band gap is direct, at Γ."]}, "run_times": {"relaxation_and_ground_state": ["The learned potential PET-OMat, first guess at the structure, which DFT may not use (8 atoms): 18 s on 4 vCPUs (Intel Xeon).", "Our DFT code, r²SCAN single point, 2 runs (8 atoms): 18 s (294 k-points) and 23 s (72 k-points, spin-polarised) on 4 vCPUs (Intel Xeon).", "Our DFT code, r²SCAN relaxation (8 atoms, 72 k-points, 6 steps): 19 s on 4 vCPUs (Intel Xeon).", "Our DFT code, r²SCAN single point with band energies, 2 runs (8 atoms, 72 k-points): 13 s (bands at 3 k-points) and 16 s (bands at 63 k-points) on 4 vCPUs (Intel Xeon).", "Together these used 7.1 vCPU-minutes."]}}